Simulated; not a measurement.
{"title": "H* + H* → H₂(g), at the two atoms of one dimer (Si–H and Si–H) on Si(001)-2×1, with one P atom in the nearest like top site that isn't bonded to the site", "sort": "recombinative desorption", "process": "epitaxy on Si from the vapour, or its doping, pretreatment or contamination", "equation": "H* + H* → H₂(g)", "surface": "Si(001)-2×1, with one P atom in the nearest like top site that isn't bonded to the site: rows of dimers, eight to a cell. It is clean but for the reacting site. The site is the two atoms of one dimer (Si and Si), which each bear H. In the equation, * marks a group on the surface.", "series": [{"series": "recombinative desorption, as a guest atom changes (reaction: H* + H* → H₂(g); crystal: Si; face: (001)-2×1; cover of the other sites: none; at the two atoms of one dimer (Si–H and Si–H))", "what_changes": "a guest atom", "here": "with one P atom in the nearest like top site that isn't bonded to the site"}, {"series": "recombinative desorption, as the reaction changes (crystal: Si; face: (001)-2×1; cover of the other sites: none; site: the two atoms of one dimer; a guest atom: with one P atom in the nearest like top site that isn't bonded to the site)", "what_changes": "the reaction", "here": "H* + H* → H₂(g), at the two atoms of one dimer (Si–H and Si–H)"}, {"series": "recombinative desorption, as the cover of the other sites changes (reaction: H* + H* → H₂(g); crystal: Si; face: (001)-2×1; a guest atom: with one P atom in the nearest like top site that isn't bonded to the site; at the two atoms of one dimer (Si–H and Si–H))", "what_changes": "the cover of the other sites", "here": "none"}, {"series": "recombinative desorption, as the site changes (reaction: H* + H* → H₂(g); crystal: Si; face: (001)-2×1; cover of the other sites: none; a guest atom: with one P atom in the nearest like top site that isn't bonded to the site)", "what_changes": "the site", "here": "at the two atoms of one dimer (Si–H and Si–H)"}], "method": {"slab": "The slab has 7 atomic layers, and was built at the bulk's r²SCAN+rVV10 lattice constants. Its lowest two layers are held, as is the underside's ending of H. The top's reconstruction and cover were chosen, and weren't tested against others. For this record DFT relaxed all but the 64 held atoms of the slab's 146 (Si₁₁₁PH₃₄), in a periodic cell of 15.37 by 15.37 Å at 90° (2.36 nm²) that is 22.5 Å high.", "dft": "Plane-wave PAW DFT in our DFT code, with a cutoff of 510 eV (around which the plane waves fade out), the single k-point (0.25, 0.25), Gaussian smearing of 0.02 eV and a dipole correction. Each gas is one molecule in a box, at the same cutoff. Structures were converged on r²SCAN+rVV10's own forces, to 0.03 eV/Å unless a doubt says otherwise, by our optimiser, in which a learned potential only chooses the next point. Each energy is then a single point with a search for lower electronic states, magnetic ones included. The values in HSE06-D3(BJ), rev-vdW-DF2 and RPBE are such single points on r²SCAN+rVV10's structures, and not those methods' own minima or saddles. RPBE has no dispersion term, so can put a state that dispersion binds, as it does a large adsorbed molecule, far too high.", "search": "Paths were searched with the potential PET-MAD (PET-MAD-S 1.6, learned from r²SCAN without spin), with D3(BJ) added. From 3 choices of reacting atoms it relaxed 96 poses with the bonds half made, tried to climb from 3 of them to saddles, and drove the bonds from 10 other starts, and found 13 paths, repeats included. 2 of the lowest paths were then tried in DFT. The record gives one that runs downhill from the gas if there is one, and otherwise the lowest, preferring those without side reactions. Each saddle has a negative curvature in DFT, and was followed down on both sides. A lower path, or another reaction altogether, may exist.", "zero_point_terms": "They are harmonic, from the vibrations of 8 atoms at and around the reacting bonds, with all the others held. Each is for r²SCAN+rVV10's own states, and needn't suit a method whose value is between others.", "warnings": "The optimiser's points go through the program's interface for dynamics, which can warn of a trajectory's energy whenever the search jumps to an unrelated structure. A real change of electronic state at a given structure shows against its single point, and is then listed as a doubt."}, "known_errors": ["This sort of step missed our check against measurements. Against 6 measured barriers to the desorption of H₂ from Si, Ge and diamond, and of HCl and HBr from Ge, with zero-point terms added and the lowest of our mechanisms for each, r²SCAN+rVV10 was off by 0.33 eV on average (15% of their mean size), and too high in 4. On the same structures the error was 0.34 eV (15%) in HSE06-D3(BJ), 0.43 eV (19%) in rev-vdW-DF2, 0.49 eV (21%) in RPBE. Of 8 differences over 0.3 eV between those cases, r²SCAN+rVV10 had the right sign in 8, and was off by 0.63 eV (39%) on average. Most of the references rest on desorption peaks with an assumed prefactor, and are uncertain by about 15%. The largest misses, on diamond, are each for one mechanism. ", "In 94 random steps of this kind, a second search with two to four times the tries found a path more than 0.1 eV lower, or one with no barrier, in 6, where barriers averaged 1.0 eV. Six slower ones hadn't ended, and neither search can find a mechanism that wasn't among its routes.", "On our structures, mostly of non-metals, VASP's single points repeated 133 of r²SCAN+rVV10's barriers to 0.008 eV on average (1% of their mean size), and 159 reaction energies to 0.012 eV (1%). A finer k-mesh moved such values by under 0.01 eV on average (under 1%), and by 0.17 eV at most.", "Energies are electronic ones, extrapolated to no smearing, with no zero-point, thermal or entropy terms and no spin–orbit coupling. They hold for this slab and coverage, and the slab's size wasn't varied for this case."], "reacting_bonds": {"site_and_mechanism": "the two groups join and leave", "bonds_to_form": ["H145–H146"], "bonds_to_break": ["Si11–H145", "Si12–H146"], "pairs_that_the_search_drew_together": ["Si12–H145"]}, "outcome": "One saddle was found on the path.", "values": [{"quantity": "barrier", "definition": "The energy of the saddle less that of the surface before the step.", "eV": {"r²SCAN+rVV10": 2.57, "HSE06-D3(BJ)": 2.53, "rev-vdW-DF2": 2.41, "RPBE": 2.43}, "agreement": "The slab's 3 methods with dispersion span 0.16 eV, or 6% of r²SCAN+rVV10's value.", "zero_point_term_to_add_eV": {"r²SCAN+rVV10": -0.1}}, {"quantity": "reverse barrier", "definition": "The energy of the saddle less that of the path's end.", "eV": {"r²SCAN+rVV10": 0.49, "HSE06-D3(BJ)": 0.52, "rev-vdW-DF2": 0.61, "RPBE": 0.68}, "agreement": "The slab's 3 methods with dispersion span 0.12 eV, or 24% of r²SCAN+rVV10's value.", "zero_point_term_to_add_eV": {"r²SCAN+rVV10": 0.02}}, {"quantity": "reaction energy", "definition": "The energy of the products apart less that of the surface before the step. It's negative where the step releases energy. The surface after is the lowest of 3 relaxed forms.", "eV": {"r²SCAN+rVV10": 2.13, "HSE06-D3(BJ)": 2.1, "rev-vdW-DF2": 1.87, "RPBE": 1.74}, "agreement": "The slab's 3 methods with dispersion agree on the sign, and span 0.26 eV, or 12% of r²SCAN+rVV10's value. RPBE, without dispersion, has the same sign as r²SCAN+rVV10.", "zero_point_term_to_add_eV": {"r²SCAN+rVV10": -0.16}}, {"quantity": "reaction energy before anything leaves", "definition": "The energy of the path's end less that of the surface before the step.", "eV": {"r²SCAN+rVV10": 2.08, "HSE06-D3(BJ)": 2.01, "rev-vdW-DF2": 1.8, "RPBE": 1.75}, "agreement": "The slab's 3 methods with dispersion agree on the sign, and span 0.28 eV, or 13% of r²SCAN+rVV10's value. RPBE, without dispersion, has the same sign as r²SCAN+rVV10.", "zero_point_term_to_add_eV": {"r²SCAN+rVV10": -0.12}}, {"quantity": "desorption energy of what leaves", "definition": "The energy of the products apart less that of the path's end. It includes the surface's relaxation afterwards, and no barrier to it was searched for.", "eV": {"r²SCAN+rVV10": 0.05, "HSE06-D3(BJ)": 0.09, "rev-vdW-DF2": 0.07, "RPBE": 0.0}, "agreement": "The slab's 3 methods with dispersion agree on the sign, and span 0.04 eV.", "zero_point_term_to_add_eV": {"r²SCAN+rVV10": -0.04}}], "rate_constants": {"about": "log₁₀ of rates in s⁻¹ over one saddle at one site, by harmonic transition-state theory. Each takes its method's energies, and r²SCAN+rVV10's quantum vibrations of the atoms that the zero-point terms cover, with those under 50 cm⁻¹ raised to that. The spread is that of the methods with dispersion. It isn't the whole error, since tunnelling, other paths, anharmonic motion and the other atoms' entropy are left out. None is given where a barrier is too low for the theory, or from a molecule that the method binds by under 3kT. They haven't been checked against measurements, and aren't rates of growth or etching.", "tables": [{"of": "From the surface before the step over the saddle.", "rates": [{"celsius": 400, "log10_per_second": {"r²SCAN+rVV10": -5.3, "HSE06-D3(BJ)": -5.0, "rev-vdW-DF2": -4.1, "RPBE": -4.2}, "spread_in_decades": 1.2}, {"celsius": 600, "log10_per_second": {"r²SCAN+rVV10": -1.0, "HSE06-D3(BJ)": -0.8, "rev-vdW-DF2": -0.1, "RPBE": -0.2}, "spread_in_decades": 0.9}, {"celsius": 800, "log10_per_second": {"r²SCAN+rVV10": 1.7, "HSE06-D3(BJ)": 1.9, "rev-vdW-DF2": 2.5, "RPBE": 2.4}, "spread_in_decades": 0.8}, {"celsius": 1000, "log10_per_second": {"r²SCAN+rVV10": 3.6, "HSE06-D3(BJ)": 3.7, "rev-vdW-DF2": 4.2, "RPBE": 4.2}, "spread_in_decades": 0.6}]}]}, "notes": ["HSE06-D3(BJ)'s values are less sure, since the program warned of the surface before the step, the saddle, the path's end and the surface after the step (dispersion reference change)."], "states": {"about": "All of these are r²SCAN+rVV10's, unless a key names another method. An atom's number is its place in the cell, and a bonded neighbour is any atom within about 1.3 times the sum of the covalent radii, which at a saddle can be a mere contact. Energies count from the surface before the step, with any arriving gas far away. An imaginary wavenumber is from DFT's curvature along a direction that the optimiser's model gave, so its size is a lower limit. Stiff vibrations are the harmonic ones above 1300 cm⁻¹, of the atoms around the reacting bonds alone. Bader's charges are left out where their basins were doubtful, and on a slab with covalent bonds between like atoms, where their signs can mislead. Löwdin's are on another scale, and are too positive by the electrons that their orbitals miss, as their mean shows. Atoms' moments are Hirshfeld's. A slab's gap and edges are those of the whole thin slab at its k-points, surface states and underside included, so they aren't the material's own. Those points omit Γ, so they can overstate even the slab's gap, and serve only to compare states. Where a molecule has no bound empty level, its LUMO is a state of its box. The dipole is the whole cell's, and is positive where its positive end is on top.", "in_order": [{"state": "the surface before the step", "is": "a minimum", "energy_eV": 0.0, "lengths_Å": {"H145–H146": 3.49, "Si11–H145": 1.49, "Si12–H146": 1.49, "Si12–H145": 3.27}, "stiff_vibrations_per_cm": [2164, 2170], "bonded_neighbours_Å": {"Si11": "H145 1.49, Si27 2.37, Si23 2.38, Si12 2.40", "Si12": "H146 1.49, Si24 2.35, Si28 2.36, Si11 2.40", "H145": "Si11 1.49", "H146": "Si12 1.49"}, "loewdin_charges_e": {"Si11": 0.16, "Si12": 0.16, "H145": -0.04, "H146": -0.04, "mean of all atoms": 0.04}, "moments_muB": {"cell": 1.0, "Si8": 0.57}, "gap_eV": {"r²SCAN+rVV10": 0.61, "HSE06-D3(BJ)": 0.98}, "band_edges_from_the_vacuum_eV": {"r²SCAN+rVV10": {"highest_filled": -5.29, "lowest_empty": -4.67}, "HSE06-D3(BJ)": {"highest_filled": -5.44, "lowest_empty": -4.47}}, "dipole_e_Å": -0.27}, {"state": "the path's start", "is": "a minimum", "energy_eV": 0.0, "lengths_Å": {"H145–H146": 3.52, "Si11–H145": 1.49, "Si12–H146": 1.49, "Si12–H145": 3.29}}, {"state": "the saddle", "is": "a saddle", "energy_eV": 2.57, "lengths_Å": {"H145–H146": 0.97, "Si11–H145": 2.08, "Si12–H146": 1.68, "Si12–H145": 1.73}, "angles_deg": {"Si11–H145–H146": 149, "Si12–H146–H145": 77}, "imaginary_wavenumber_per_cm": 864, "stiff_vibrations_per_cm": [1438, 1854], "bonded_neighbours_Å": {"Si11": "Si27 2.39, Si23 2.40, Si12 2.42", "Si12": "H146 1.68, H145 1.73, Si24 2.34, Si28 2.35, Si11 2.42", "H145": "H146 0.97, Si12 1.73", "H146": "H145 0.97, Si12 1.68"}, "loewdin_charges_e": {"Si11": -0.2, "Si12": 0.26, "H145": 0.15, "H146": 0.05, "mean of all atoms": 0.04}, "moments_muB": {"cell": 1.0, "Si8": 0.56}, "gap_eV": {"r²SCAN+rVV10": 0.63, "HSE06-D3(BJ)": 1.0}, "dipole_e_Å": -0.25}, {"state": "the path's end", "is": "a minimum", "energy_eV": 2.08, "lengths_Å": {"H145–H146": 0.74, "Si11–H145": 4.42, "Si12–H146": 3.46, "Si12–H145": 3.28}, "stiff_vibrations_per_cm": [4385], "bonded_neighbours_Å": {"Si11": "Si12 2.31, Si27 2.39, Si23 2.40", "Si12": "Si11 2.31, Si24 2.32, Si28 2.33", "H145": "H146 0.74", "H146": "H145 0.74"}, "loewdin_charges_e": {"Si11": -0.13, "Si12": 0.23, "H145": 0.04, "H146": 0.04, "mean of all atoms": 0.04}, "moments_muB": {"cell": 1.0, "Si8": 0.55}, "gap_eV": {"r²SCAN+rVV10": 0.59, "HSE06-D3(BJ)": 0.95}, "dipole_e_Å": -0.33}, {"state": "the surface after the step", "is": "a minimum", "bonded_neighbours_Å": {"Si11": "Si12 2.31, Si27 2.39, Si23 2.40", "Si12": "Si11 2.31, Si24 2.32, Si28 2.33"}, "loewdin_charges_e": {"Si11": -0.13, "Si12": 0.22, "mean of all atoms": 0.04}, "moments_muB": {"cell": 1.0, "Si8": 0.55}, "gap_eV": {"r²SCAN+rVV10": 0.59, "HSE06-D3(BJ)": 0.95}, "band_edges_from_the_vacuum_eV": {"r²SCAN+rVV10": {"highest_filled": -5.33, "lowest_empty": -4.73}, "HSE06-D3(BJ)": {"highest_filled": -5.48, "lowest_empty": -4.53}}, "dipole_e_Å": -0.34}, {"state": "the leaving gas", "is": "a molecule of H₂", "lengths_Å": {"H145–H146": 0.74}, "stiff_vibrations_per_cm": [4430], "bonded_neighbours_Å": {"H145": "H146 0.74", "H146": "H145 0.74"}, "loewdin_charges_e": {"H145": 0.04, "H146": 0.04, "mean of all atoms": 0.04}, "homo_lumo_gap_eV": {"r²SCAN+rVV10": 10.91, "HSE06-D3(BJ)": 11.49}}]}, "structures": {"about": "Positions in Å of the reacting groups and the atoms that hold them, with the vacuum along +z. The slab is periodic in its plane, so two bonded atoms may be printed a cell apart. The minima and saddles are r²SCAN+rVV10's.", "the path's start": "Si11 8.42 7.63 14.99; Si12 10.82 7.70 14.99; Si23 7.84 5.69 13.74; Si24 11.40 5.78 13.76; Si27 7.79 9.55 13.76; Si28 11.40 9.66 13.81; H145 7.83 7.65 16.37; H146 11.35 7.66 16.39", "the saddle": "Si11 8.28 7.61 15.20; Si12 10.64 7.70 14.66; Si23 7.85 5.73 13.77; Si24 11.40 5.70 13.72; Si27 7.78 9.50 13.81; Si28 11.40 9.74 13.78; H145 10.05 7.65 16.29; H146 11.02 7.67 16.29", "the path's end": "Si11 8.27 7.62 15.21; Si12 10.48 7.72 14.54; Si23 7.84 5.74 13.77; Si24 11.41 5.74 13.75; Si27 7.78 9.49 13.81; Si28 11.41 9.73 13.82; H145 12.11 7.65 17.39; H146 12.80 7.69 17.12"}, "run_times": ["relaxations with the learned potential PET-MAD and D3(BJ) (146 atoms): 111 s on 8 vCPUs (AMD EPYC).", "r²SCAN+rVV10 relaxation in our DFT code, with the learned potential PET-MAD choosing the steps, 6 runs (144 to 146 atoms): 143 to 470 s each on 16 vCPUs (AMD EPYC).", "r²SCAN+rVV10 single point in our DFT code, with a search for lower electronic states, 9 runs (144 to 146 atoms): 103 to 182 s each on 16 vCPUs (AMD EPYC).", "search for the step's paths with the learned potential PET-MAD and D3(BJ) (146 atoms): 727 s on 16 vCPUs (AMD EPYC).", "r²SCAN+rVV10 search for saddles and their ends in our DFT code, with the learned potential PET-MAD choosing the steps (146 atoms): 1,274 s on 16 vCPUs (AMD EPYC).", "r²SCAN+rVV10 relaxation of a molecule in our DFT code, with the learned potential PET-MAD choosing the steps (2 atoms): 13 s on 8 vCPUs (AMD EPYC).", "r²SCAN+rVV10 single point of a molecule in our DFT code, with a search for lower electronic states (2 atoms): 14 s on 8 vCPUs (AMD EPYC).", "rev-vdW-DF2 single point of a molecule in our DFT code, with a search for lower electronic states (2 atoms): 9 s on 8 vCPUs (AMD EPYC).", "RPBE single point of a molecule in our DFT code, with a search for lower electronic states (2 atoms): 5 s on 8 vCPUs (AMD EPYC).", "HSE06-D3(BJ) single point of a molecule in our DFT code, with a search for lower electronic states (2 atoms): 14 s on 8 vCPUs (Intel Xeon).", "rev-vdW-DF2 single point in our DFT code, with a search for lower electronic states (146 atoms): 92 s on 16 vCPUs (AMD EPYC).", "RPBE single point in our DFT code, with a search for lower electronic states (146 atoms): 72 s on 16 vCPUs (AMD EPYC).", "HSE06-D3(BJ) single point in our DFT code, with a search for lower electronic states (146 atoms): 17 s on one H200.", "rev-vdW-DF2 single points on 3 structures in our DFT code, with a search for lower electronic states (146 atoms): 281 s on 16 vCPUs (AMD EPYC).", "RPBE single points on 3 structures in our DFT code, with a search for lower electronic states (146 atoms): 222 s on 16 vCPUs (AMD EPYC).", "HSE06-D3(BJ) single points on 3 structures in our DFT code, with a search for lower electronic states (146 atoms): 51 s on one H200.", "r²SCAN+rVV10 force constants by finite differences in our DFT code, 4 runs (144 to 146 atoms): 687 to 838 s each on 16 vCPUs (AMD EPYC).", "r²SCAN+rVV10 force constants by finite differences in our DFT code (2 atoms): 19 s on 8 vCPUs (AMD EPYC)."]}